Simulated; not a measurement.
{"material": "CaHf₀.₂₅Sn₀.₇₅O₃/SrSnO₃ on CaHf₀.₂₅Sn₀.₇₅O₃(001)", "family": "junctions of perovskite oxides", "design": {"substrate": "CaHf0.25Sn0.75O3", "face": "001", "first": "CaHf0.25Sn0.75O3", "second": "SrSnO3"}, "junction": "CaHf₀.₂₅Sn₀.₇₅O₃/SrSnO₃ on CaHf₀.₂₅Sn₀.₇₅O₃(001)", "structure": "perovskite", "substrate": "CaHf₀.₂₅Sn₀.₇₅O₃", "face": "(001)", "method": {"program": "dft", "version": "0.2.0 for most permittivities and relaxations of superlattices", "settings": "PAW at 520 eV. Each layer is relaxed in r²SCAN as a strained bulk crystal. Its band edges are those of a dielectric-dependent hybrid, which is PBE0 with its share of exact exchange set once to the inverse of the layer's electronic permittivity in r²SCAN. r²SCAN adds the shifts from a finer k-mesh and from spin–orbit coupling. The potentials at the atoms of an r²SCAN superlattice line up the two layers, whose middles are held while the interfaces relax, and the barriers are the mean of its two interfaces'."}, "check_against_measurements": {"summary": "The barrier for holes was compared with five measured junctions (Schafranek et al., 2011; Treske et al., 2015; Baniecki et al., 2017; Kim et al., 2019; Hoffmann et al., 2026), which are too few for a verdict. Two of the five are photoemission values that their authors think 0.3 and 0.4 eV too small, and two more junctions were left out since laboratories disagree. Its mean error was 0.58 eV in a value, more than the measured values' mean size of 0.34 eV, and 0.43 eV in a change between two junctions, which beats predicting no change (0.73 eV) only through one of the five. Two barriers calculated as 1.1 eV were measured as 0.16 and 0.30 eV, and one calculated as −0.54 eV as 0.15 eV. HSE06, which hadn't been chosen beforehand, did better on the same five, with 0.37 eV in a value and 0.16 eV in a change. The barrier for electrons did worse than predicting no change, with a mean error of 1.2 eV on six junctions, whose values were derived from valence offsets and gaps, or from tunnelling fits that their authors call underestimates (Kim et al., 2017 and 2019; Cho et al., 2021). Alloys and the gaps are unchecked.", "properties": {"barrier for holes": {"bar": "missed, with too few cases, an error in a change of 0.43 eV, against a bar of 0.35 and 0.73 for predicting no change, and an error in a value of 0.58 eV, against a bar of 0.17", "least_change_taken_as_resolved": "0.75 eV"}}, "failed": {"barrier for electrons": "an error in a change of 0.83 eV, against a bar of 0.13 and 0.27 for predicting no change"}}, "warnings": "An alloy is one small ordered cell, the interfaces are undoped, and the atoms don't vibrate. Whether a layer could be grown, or would relax its strain, separate or take another structure, is untested. Each bulk layer keeps a centre of inversion, so a ferroelectric is calculated unpolarised. The superlattice's free planes can polarise. In five junctions with a titanate, barring their moves in the plane changed the r²SCAN line-up by up to 0.05 eV. Relaxed in the DFT code's r²SCAN, eleven alloys' lattice constants lay from 0.1% below to 0.8% above the interpolated ones, so an alloy's strains can be out by that much. Two B cations in equal amounts are in rock-salt order, whose gap may be far from a random alloy's. The layers share an AO plane at one interface and a BO₂ plane at the other, and the barriers are the mean of the two. Those planes leave no charge even where the cations' valences differ, so any electron gas is left out.", "definitions": "The barrier for electrons is the second layer's conduction edge less the first's, and that for holes is the first's valence edge less the second's. Of the four methods, the last is the result, and the only one that the check against measurements speaks of. The substrate only sets the lattice in the plane. Strain is positive under tension, against a lattice that in an alloy is interpolated linearly between calculated ones.", "barriers_from_the_first_layer_into_the_second_eV": {"r²SCAN": {"electrons": -1.143, "holes": -0.026}, "HSE06": {"electrons": -1.217, "holes": 0.021}, "dielectric-dependent hybrid": {"electrons": -1.228, "holes": 0.028}, "that hybrid with spin–orbit coupling": {"electrons": -1.226, "holes": 0.033}}, "calculated_alignment": "between straddling and staggered, as one barrier is under 0.1 eV", "layers": [{"material": "CaHf₀.₂₅Sn₀.₇₅O₃", "is_an_ordered_model_of_an_alloy": true, "strains_along_the_cell_vectors_in_the_plane_percent": [0.0, 0.0], "principal_strains_in_the_plane_percent": [0.0, 0.0], "strain_along_the_growth_percent": -0.05, "mean_bonds_A": {"Hf–O": 2.073, "Sn–O": 2.064}, "mean_B_O_B_angles_degrees": {"in the plane": 147.6, "across the plane": 146.1}, "electronic_permittivity_r2scan": 3.93, "share_of_exact_exchange": 0.254, "orbitals_of_the_edges_r2scan": {"valence": {"O 2p": 0.984}, "conduction": {"O 2s": 0.245, "O 2p": 0.201, "Hf 6s": 0.029, "Sn 5s": 0.363, "Ca 3s": 0.007, "Ca 4s": 0.149}}, "gap_eV": {"r²SCAN": 3.952, "HSE06": 4.915, "dielectric-dependent hybrid": 5.686, "that hybrid with spin–orbit coupling": 5.684}, "structure_before_relaxing_A": {"symbols": ["O", "O", "O", "O", "O", "O", "O", "O", "O", "O", "O", "O", "Hf", "Sn", "Sn", "Sn", "Ca", "Ca", "Ca", "Ca"], "cell": [[5.605, 0.0, 0.0], [0.0, 5.605, 0.0], [0.0, 0.0, 7.926]], "positions": [[1.261125, 1.541375, -0.198167], [4.063625, 1.261125, 0.198167], [1.541375, 4.343875, -0.198167], [4.343875, 4.063625, 0.198167], [0.280226, 0.0, 1.9815], [2.522274, 2.8025, 1.9815], [1.261125, 1.541375, 4.161167], [4.063625, 1.261125, 3.764833], [1.541375, 4.343875, 4.161167], [4.343875, 4.063625, 3.764833], [-0.280226, 0.0, 5.9445], [3.082726, 2.8025, 5.9445], [0.0, 0.0, 0.0], [2.8025, 2.8025, 0.0], [0.0, 0.0, 3.963], [2.8025, 2.8025, 3.963], [2.8025, 0.0, 1.9815], [0.0, 2.8025, 1.9815], [2.8025, 0.0, 5.9445], [0.0, 2.8025, 5.9445]]}, "structure_after_relaxing_A": {"symbols": ["O", "O", "O", "O", "O", "O", "O", "O", "O", "O", "O", "O", "Hf", "Sn", "Sn", "Sn", "Ca", "Ca", "Ca", "Ca"], "cell": [[5.605, 0.0, 0.0], [0.0, 5.605, 0.0], [-0.011759, 0.031389, 7.921754]], "positions": [[1.11576, 1.714325, 7.507977], [3.91109, 1.126445, 0.402233], [1.682151, 4.509944, 7.51952], [4.477481, 3.922065, 0.413777], [0.550928, 0.20505, 1.993491], [2.215715, 3.019467, 1.986062], [1.119863, 1.686223, 4.395036], [3.920578, 1.149892, 3.521367], [1.672663, 4.486497, 4.400387], [4.473379, 3.950166, 3.526718], [5.042313, -0.17366, 5.928263], [3.377526, 2.616922, 5.935692], [0.0, 0.0, 0.0], [2.8025, 2.8025, 0.0], [-0.005879, 0.015695, 3.960877], [2.796621, 2.818195, 3.960877], [2.852844, -0.259702, 1.982576], [-0.071904, 2.550122, 1.995624], [2.740398, 0.291092, 5.939178], [0.060145, 3.086267, 5.92613]]}}, {"material": "SrSnO₃", "is_an_ordered_model_of_an_alloy": false, "strains_along_the_cell_vectors_in_the_plane_percent": [-2.06, -2.06], "principal_strains_in_the_plane_percent": [-2.06, -2.06], "strain_along_the_growth_percent": 2.45, "mean_bonds_A": {"Sn–O": 2.045}, "mean_B_O_B_angles_degrees": {"in the plane": 154.9, "across the plane": 175.3}, "electronic_permittivity_r2scan": 3.93, "share_of_exact_exchange": 0.254, "orbitals_of_the_edges_r2scan": {"valence": {"O 2p": 0.987, "Sr 4p": 0.009}, "conduction": {"O 2s": 0.254, "O 2p": 0.149, "Sn 5s": 0.51, "Sr 4s": 0.007, "Sr 5s": 0.08}}, "gap_eV": {"r²SCAN": 2.783, "HSE06": 3.718, "dielectric-dependent hybrid": 4.485, "that hybrid with spin–orbit coupling": 4.491}, "structure_before_relaxing_A": {"symbols": ["O", "O", "O", "O", "O", "O", "O", "O", "O", "O", "O", "O", "Sn", "Sn", "Sn", "Sn", "Sr", "Sr", "Sr", "Sr"], "cell": [[5.605, 0.0, 0.0], [0.0, 5.605, 0.0], [0.0, 0.0, 8.195814]], "positions": [[1.261125, 1.541375, -0.204884], [4.063625, 1.261125, 0.204884], [1.541375, 4.343875, -0.204884], [4.343875, 4.063625, 0.204884], [0.280266, 0.0, 2.048953], [2.522234, 2.8025, 2.048953], [1.541375, 1.261125, 4.302791], [4.343875, 1.541375, 3.893023], [1.261125, 4.063625, 4.302791], [4.063625, 4.343875, 3.893023], [-0.280266, 0.0, 6.14686], [3.082766, 2.8025, 6.14686], [0.0, 0.0, 0.0], [2.8025, 2.8025, 0.0], [0.0, 0.0, 4.097907], [2.8025, 2.8025, 4.097907], [2.8025, 0.0, 2.048953], [0.0, 2.8025, 2.048953], [2.8025, 0.0, 6.14686], [0.0, 2.8025, 6.14686]]}, "structure_after_relaxing_A": {"symbols": ["O", "O", "O", "O", "O", "O", "O", "O", "O", "O", "O", "O", "Sn", "Sn", "Sn", "Sn", "Sr", "Sr", "Sr", "Sr"], "cell": [[5.605, 0.0, 0.0], [0.0, 5.605, 0.0], [0.0, -0.025909, 8.292139]], "positions": [[1.091098, 1.685569, 8.239004], [3.893598, 1.091022, 0.053135], [1.711402, 4.488069, 8.239004], [4.513902, 3.893522, 0.053135], [0.085929, -0.006477, 2.073035], [2.716571, 2.796023, 2.073035], [1.711402, 1.078068, 4.199205], [4.513902, 1.698524, 4.092934], [1.091098, 3.880568, 4.199205], [3.893598, 4.501024, 4.092934], [5.519071, -0.019431, 6.219104], [2.888429, 2.783069, 6.219104], [0.0, 0.0, 0.0], [2.8025, 2.8025, -0.0], [0.0, -0.012954, 4.14607], [2.8025, 2.789546, 4.14607], [2.787712, -0.006477, 2.073035], [0.014788, 2.796023, 2.073035], [2.817288, -0.019431, 6.219104], [-0.014788, 2.783069, 6.219104]]}}], "superlattice": {"thicknesses_A": {"CaHf₀.₂₅Sn₀.₇₅O₃": 21.8, "SrSnO₃": 26.9}, "atoms_held": [1, 3, 6, 8, 11, 14, 17, 20, 23, 26, 29, 31, 34, 36, 39, 42, 45, 48, 51, 53, 56, 59, 63, 66, 70, 73, 76, 79, 82, 85, 89, 92, 95, 98, 102, 105, 108, 111, 115, 118], "structure_before_relaxing_A": {"symbols": ["O", "O", "O", "O", "O", "O", "O", "O", "O", "O", "O", "O", "O", "O", "O", "O", "O", "O", "O", "O", "O", "O", "O", "O", "O", "O", "O", "O", "O", "O", "O", "O", "O", "Hf", "Hf", "Hf", "Sn", "Sn", "Sn", "Sn", "Sn", "Sn", "Sn", "Sn", "Ca", "Ca", "Ca", "Ca", "Ca", "Ca", "Ca", "Ca", "Ca", "Ca", "Ca", "O", "O", "O", "O", "O", "O", "O", "O", "O", "O", "O", "O", "O", "O", "O", "O", "O", "O", "O", "O", "O", "O", "O", "O", "O", "O", "O", "O", "O", "O", "O", "O", "O", "O", "O", "O", "O", "O", "O", "Sn", "Sn", "Sn", "Sn", "Sn", "Sn", "Sn", "Sn", "Sn", "Sn", "Sn", "Sn", "Sn", "Sr", "Sr", "Sr", "Sr", "Sr", "Sr", "Sr", "Sr", "Sr", "Sr", "Sr", "Sr", "Sr"], "cell": [[5.605, 0.0, 0.0], [0.0, 5.605, 0.0], [-0.032337, 0.002115, 48.734275]], "positions": [[1.095182, 1.685051, 48.320498], [1.11576, 1.714325, 7.507977], [1.104001, 1.745714, 15.429731], [3.899331, 1.157834, 8.323987], [3.887572, 1.189223, 16.245741], [1.661573, 4.48067, 48.332041], [1.682151, 4.509944, 7.51952], [1.670392, 4.541333, 15.441274], [4.465722, 3.953454, 8.335531], [4.453963, 3.984843, 16.257285], [0.550928, 0.20505, 1.993491], [0.539169, 0.236439, 9.915245], [0.52741, 0.267828, 17.836999], [2.215715, 3.019467, 1.986062], [2.203956, 3.050856, 9.907816], [2.192197, 3.082245, 17.82957], [1.119863, 1.686223, 4.395036], [1.108104, 1.717612, 12.31679], [1.096345, 1.749001, 20.238544], [3.920578, 1.149892, 3.521367], [3.908819, 1.181281, 11.443121], [3.89706, 1.21267, 19.364875], [1.672663, 4.486497, 4.400387], [1.660904, 4.517886, 12.322141], [1.649145, 4.549275, 20.243895], [4.473379, 3.950166, 3.526718], [4.46162, 3.981555, 11.448472], [4.449861, 4.012944, 19.370226], [5.042313, 5.43134, 5.928263], [5.030554, 5.462729, 13.850017], [3.377526, 2.616922, 5.935692], [3.365767, 2.648311, 13.857446], [3.354008, 2.6797, 21.7792], [-0.0, -0.0, 0.0], [5.593241, 0.031389, 7.921754], [5.581482, 0.062778, 15.843508], [2.790741, 2.833889, 7.921754], [2.778982, 2.865278, 15.843508], [5.599121, 0.015695, 3.960877], [5.587362, 0.047084, 11.882631], [5.575603, 0.078473, 19.804385], [2.796621, 2.818195, 3.960877], [2.784862, 2.849584, 11.882631], [2.773103, 2.880973, 19.804385], [2.852844, 5.345298, 1.982576], [2.841085, 5.376687, 9.90433], [2.829326, 5.408076, 17.826084], [5.533096, 2.550122, 1.995624], [5.521337, 2.581511, 9.917378], [5.509578, 2.6129, 17.839132], [2.740398, 0.291092, 5.939178], [2.728639, 0.322481, 13.860932], [0.060145, 3.086267, 5.92613], [0.048386, 3.117656, 13.847884], [0.036627, 3.149045, 21.769638], [1.058761, 1.79132, 23.804723], [1.058761, 1.765411, 32.096862], [1.058761, 1.739502, 40.389001], [3.861261, 1.170864, 23.910993], [3.861261, 1.144955, 32.203132], [3.861261, 1.119046, 40.495271], [3.893598, 1.091022, 0.053135], [1.679065, 4.59382, 23.804723], [1.679065, 4.567911, 32.096862], [1.679065, 4.542002, 40.389001], [4.481565, 3.973364, 23.910993], [4.481565, 3.947455, 32.203132], [4.481565, 3.921546, 40.495271], [4.513902, 3.893522, 0.053135], [0.053592, 0.073365, 25.930893], [0.053592, 0.047456, 34.223032], [0.053592, 0.021547, 42.515171], [2.684234, 2.875865, 25.930893], [2.684234, 2.849956, 34.223032], [2.684234, 2.824047, 42.515171], [1.679065, 1.15791, 28.057063], [1.679065, 1.132001, 36.349202], [1.679065, 1.106092, 44.641341], [4.481565, 1.778366, 27.950792], [4.481565, 1.752457, 36.242931], [4.481565, 1.726548, 44.53507], [1.058761, 3.96041, 28.057063], [1.058761, 3.934501, 36.349202], [1.058761, 3.908592, 44.641341], [3.861261, 4.580866, 27.950792], [3.861261, 4.554957, 36.242931], [3.861261, 4.529048, 44.53507], [5.486734, 0.08632, 21.784823], [5.486734, 0.060411, 30.076962], [5.486734, 0.034502, 38.369101], [5.486734, 0.008593, 46.66124], [2.856092, 2.862911, 30.076962], [2.856092, 2.837002, 38.369101], [2.856092, 2.811093, 46.66124], [5.572663, 0.079842, 23.857858], [5.572663, 0.053933, 32.149997], [5.572663, 0.028024, 40.442136], [2.770163, 2.882342, 23.857858], [2.770163, 2.856433, 32.149997], [2.770163, 2.830524, 40.442136], [2.8025, 2.8025, -0.0], [5.572663, 0.066888, 28.003928], [5.572663, 0.040979, 36.296067], [5.572663, 0.01507, 44.588206], [2.770163, 2.869388, 28.003928], [2.770163, 2.843479, 36.296067], [2.770163, 2.81757, 44.588206], [2.755375, 0.073365, 25.930893], [2.755375, 0.047456, 34.223032], [2.755375, 0.021547, 42.515171], [5.587451, 2.875865, 25.930893], [-0.017549, 2.849956, 34.223032], [-0.017549, 2.824047, 42.515171], [2.784951, 0.08632, 21.784823], [2.784951, 0.060411, 30.076962], [2.784951, 0.034502, 38.369101], [2.784951, 0.008593, 46.66124], [5.557875, 2.862911, 30.076962], [5.557875, 2.837002, 38.369101], [5.557875, 2.811093, 46.66124]]}, "structure_after_relaxing_A": {"symbols": ["O", "O", "O", "O", "O", "O", "O", "O", "O", "O", "O", "O", "O", "O", "O", "O", "O", "O", "O", "O", "O", "O", "O", "O", "O", "O", "O", "O", "O", "O", "O", "O", "O", "Hf", "Hf", "Hf", "Sn", "Sn", "Sn", "Sn", "Sn", "Sn", "Sn", "Sn", "Ca", "Ca", "Ca", "Ca", "Ca", "Ca", "Ca", "Ca", "Ca", "Ca", "Ca", "O", "O", "O", "O", "O", "O", "O", "O", "O", "O", "O", "O", "O", "O", "O", "O", "O", "O", "O", "O", "O", "O", "O", "O", "O", "O", "O", "O", "O", "O", "O", "O", "O", "O", "O", "O", "O", "O", "O", "Sn", "Sn", "Sn", "Sn", "Sn", "Sn", "Sn", "Sn", "Sn", "Sn", "Sn", "Sn", "Sn", "Sr", "Sr", "Sr", "Sr", "Sr", "Sr", "Sr", "Sr", "Sr", "Sr", "Sr", "Sr", "Sr"], "cell": [[5.605, 0.0, 0.0], [0.0, 5.605, 0.0], [-0.032337, 0.002115, 48.734275]], "positions": [[1.061239, 1.698843, 48.467049], [1.11576, 1.714325, 7.507977], [1.10473, 1.746291, 15.420471], [3.899331, 1.157834, 8.323987], [3.880668, 1.190035, 16.252329], [1.67948, 4.485676, 48.470824], [1.682151, 4.509944, 7.51952], [1.66905, 4.546348, 15.453449], [4.465722, 3.953454, 8.335531], [4.453598, 3.988753, 16.268661], [0.512593, 0.180512, 1.996042], [0.539169, 0.236439, 9.915245], [0.508442, 0.295943, 17.842579], [2.252521, 2.997644, 2.001224], [2.203956, 3.050856, 9.907816], [2.197132, 3.06647, 17.824992], [1.122735, 1.674476, 4.392404], [1.108104, 1.717612, 12.31679], [1.050962, 1.794282, 20.248867], [3.914314, 1.134613, 3.50846], [3.908819, 1.181281, 11.443121], [3.880696, 1.221825, 19.42722], [1.673424, 4.478627, 4.397589], [1.660904, 4.517886, 12.322141], [1.618837, 4.545881, 20.153313], [4.485013, 3.933007, 3.512838], [4.46162, 3.981555, 11.448472], [4.412446, 4.048614, 19.408501], [5.037235, 5.423344, 5.92886], [5.030554, 5.462729, 13.850017], [3.383395, 2.610198, 5.937261], [3.365767, 2.648311, 13.857446], [3.259657, 2.834109, 21.821978], [0.030247, -0.029736, -0.003489], [5.593241, 0.031389, 7.921754], [5.576913, 0.073495, 15.846455], [2.790741, 2.833889, 7.921754], [2.778485, 2.867287, 15.842988], [5.590366, 0.008011, 3.963925], [5.587362, 0.047084, 11.882631], [5.57794, 0.093604, 19.813668], [2.807253, 2.811236, 3.966437], [2.784862, 2.849584, 11.882631], [2.74229, 2.885609, 19.80884], [2.829028, 5.344687, 1.955447], [2.841085, 5.376687, 9.90433], [2.816804, 5.41002, 17.839657], [5.555547, 2.546036, 1.958041], [5.521337, 2.581511, 9.917378], [5.504223, 2.641415, 17.870613], [2.735173, 0.286803, 5.935865], [2.728639, 0.322481, 13.860932], [0.066917, 3.082107, 5.92068], [0.048386, 3.117656, 13.847884], [-0.008143, 3.140141, 21.873885], [1.08408, 1.795357, 23.551098], [1.058761, 1.765411, 32.096862], [1.058065, 1.74361, 40.372287], [3.882678, 1.219571, 24.100655], [3.861261, 1.144955, 32.203132], [3.867939, 1.129709, 40.509763], [3.902545, 1.10267, 0.283762], [1.628065, 4.564751, 23.670217], [1.679065, 4.567911, 32.096862], [1.679435, 4.546376, 40.371325], [4.455547, 4.030018, 24.111732], [4.481565, 3.947455, 32.203132], [4.474746, 3.932112, 40.507916], [4.472181, 3.895606, 0.287241], [0.211824, 0.141103, 25.925768], [0.053592, 0.047456, 34.223032], [0.112979, 0.013229, 42.512519], [2.533127, 2.875465, 25.925391], [2.684234, 2.849956, 34.223032], [2.623574, 2.820383, 42.513584], [1.682926, 1.154849, 28.131306], [1.679065, 1.132001, 36.349202], [1.641703, 1.149838, 44.701108], [4.461347, 1.75058, 27.908473], [4.481565, 1.752457, 36.242931], [4.471679, 1.724072, 44.448444], [1.067027, 3.962546, 28.101242], [1.058761, 3.934501, 36.349202], [1.095144, 3.951344, 44.701021], [3.898118, 4.545154, 27.88308], [3.861261, 4.554957, 36.242931], [3.867445, 4.526652, 44.456715], [5.194039, -0.097606, 21.832194], [5.448307, 0.058386, 30.074624], [5.486734, 0.034502, 38.369101], [5.332235, -0.015777, 46.649146], [2.895085, 2.882505, 30.074162], [2.856092, 2.837002, 38.369101], [3.031716, 2.772998, 46.658399], [5.554039, 0.116575, 23.860982], [5.572663, 0.053933, 32.149997], [5.575725, 0.033125, 40.441609], [2.793688, 2.910751, 23.854102], [2.770163, 2.856433, 32.149997], [2.766575, 2.835883, 40.442845], [2.774316, 2.773876, 0.005627], [5.588393, 0.064151, 27.99974], [5.572663, 0.040979, 36.296067], [5.559458, 0.024332, 44.5824], [2.76245, 2.859789, 27.998141], [2.770163, 2.843479, 36.296067], [2.781831, 2.827195, 44.587485], [2.756243, 0.044944, 25.950504], [2.755375, 0.047456, 34.223032], [2.742647, 0.043517, 42.508471], [5.591396, 2.855922, 25.944316], [-0.017549, 2.849956, 34.223032], [-0.004878, 2.846373, 42.506123], [2.731624, 0.280763, 21.856303], [2.803469, 0.036892, 30.08155], [2.784951, 0.034502, 38.369101], [2.788397, 0.038639, 46.62419], [5.550654, 2.848808, 30.076617], [5.557875, 2.837002, 38.369101], [5.557408, 2.8298, 46.615482]]}}, "run_times": ["r²SCAN relaxation of a strained layer in the DFT code, 4 runs (20 atoms): 25 to 107 s each on 16 vCPUs (AMD EPYC, Intel Xeon).", "r²SCAN bands and permittivity of a strained layer in the DFT code, 2 runs (20 atoms): 62 to 115 s each on 16 vCPUs (AMD EPYC).", "r²SCAN, HSE06, dielectric-dependent hybrid and spin–orbit levels of a strained layer in the DFT code, 2 runs (20 atoms): 267 to 413 s each on 16 vCPUs (AMD EPYC).", "r²SCAN relaxation of the superlattice (120 atoms): 144 s on 16 vCPUs (AMD EPYC)."]}